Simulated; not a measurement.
{"formula": "Mg2Cu2Au3", "space_group": "Cmmm", "property": "electric field gradients and quadrupole couplings", "method": {"name": "r²SCAN", "program": "dft", "known_error": "These runs use's own PAW data, which differ from the ground state's."}, "notes": ["The gradients are for atoms at rest. Vzz is the tensor's principal value of largest size. A coupling is the size of eQVzz/h, for the isotope's tabulated quadrupole moment Q (Stone, IAEA, INDC(NDS)-0833, 2021). A site's number counts its element's sites in the structure's order.", "Spin–orbit coupling is left out, which can move the gradients at and beside Au. In our tests it moved some heavy elements' by next to nothing, and Bi's in Bi₂Se₃ by over half."], "caution": "Some of these results are doubtful; see the notes after them.", "structure": {"cell": {"a": 3.858, "b": 19.629, "c": 2.947}, "sites": [["Mg", "4i", 0, 0.079, 0], ["Cu", "4i", 0, 0.215, 0], ["Au", "2c", 0.5, 0, 0.5], ["Au", "4j", 0, 0.3404, 0.5]], "relaxed_in": "r²SCAN", "starting_structure": "a calculated one from the Alexandria database"}, "values": {"sites": {"Mg": {"Vzz_1e21_V_per_m2": -0.37, "asymmetry": 0.37, "isotope": "25Mg", "quadrupole_coupling_size_MHz": 1.8, "highest_NQR_line_MHz": 0.525}, "Cu": {"Vzz_1e21_V_per_m2": -1.8, "asymmetry": 0.33, "isotope": "63Cu", "quadrupole_coupling_size_MHz": 9.56, "highest_NQR_line_MHz": 4.87}, "Au1": {"Vzz_1e21_V_per_m2": -8.5, "asymmetry": 0.38, "Vzz_axis": "along c (towards a neighbouring Au)", "isotope": "197Au", "quadrupole_coupling_size_MHz": 112, "highest_NQR_line_MHz": 57.5}, "Au2": {"Vzz_1e21_V_per_m2": -13.4, "asymmetry": 0.23, "Vzz_axis": "along c (towards a neighbouring Au)", "isotope": "197Au", "quadrupole_coupling_size_MHz": 177, "highest_NQR_line_MHz": 89.4}}}, "ground_state": {"method": "r²SCAN", "program": "dft", "energy_above_hull_meV_per_atom": 89, "magnetic_order": "none"}, "notes_on_the_results": {"notes": ["At Au1, a coarser mesh of k-points changes the gradient by 9%.", "By Löwdin's projections in the DFT code, Au1's d orbitals hold 9.81 electrons, and dxy + dx²−y² − (dxz + dyz)/2 − dz² is +0.01, with z along the axis of Vzz; Au2's d orbitals hold 9.79 electrons, and dxy + dx²−y² − (dxz + dyz)/2 − dz² is +0.02, with z along the axis of Vzz. These counts move charge from anions to cations, so they compare only between sites with like neighbours, and to about 0.03 electron. A positive imbalance makes Vzz more positive, but uneven p orbitals, which aren't counted, often outweigh it.", "The gradient at Au1 and Au2 is less sure than the known error says. Those of linear gold(I) were 11 to 38% too small, and those of square-planar gold(III) up to 1.9 mm/s off, most of all where the measured one is near zero.", "At Mg and Cu, a coarser mesh of k-points may change the gradient by up to a quarter, or by 0.04 × 10²¹ V/m² where it is small."]}, "run_times": {"this_property": ["r²SCAN single point with electric field gradients (7 atoms, 3,420 k-points): 1.8 min on 4 vCPUs (Intel Xeon).", "r²SCAN single point with electric field gradients on a coarser k-mesh as a check (7 atoms, 1,760 k-points): 74 s on 4 vCPUs (Intel Xeon).", "r²SCAN single point (7 atoms, 800 k-points): 25 s on 4 vCPUs (AMD EPYC).", "Together these used 14 vCPU-minutes."]}}